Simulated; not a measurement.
{"formula": "C9H11BrN2O4", "space_group": "P2_1", "property": "relaxed structure and formation energy", "method": {"name": "r²SCAN+rVV10", "program": "dft", "known_error": "On molecular and organic crystals with hydrogen in our tests, none with a Hubbard U, it put 14 formation energies 0.1 eV per atom below their measured enthalpies, and made volumes 5% too small, on average. Its competing phases and elements may have used any of our builds. Put on one zero, their energies agreed within 0.13 meV per atom in nine of ten, but about one magnetic run in fifty ended in another state."}, "notes": ["The hull is built from a list of measured and predicted phases of these elements, in the same method. Most of those were relaxed by a learned potential and then loosely by DFT, which in a few left the potential's cell as it was.", "The formation energy leaves out zero-point energy, which matters with so much hydrogen, and in our tests those of compounds rich in N–H bonds lay 0.06 to 0.19 eV per atom below their measured enthalpies.", "The cohesive energy is relative to free atoms, and not to free molecules.", "An organic compound can lie far above the hull and still keep, since its bonds change only over high barriers.", "The groups are judged by their atoms' distances, and leave out bonds to metals.", "A label such as C1 counts that element's sites, in the structure's order.", "The formation energy is relative to graphite, H₂ molecules, O₂ molecules, N₂ molecules and solid Br₂.", "Our list of phases has no other structure of this formula, so none was compared.", "In a crystal of molecules, the gap in r²SCAN+rVV10 was typically 35 to 45% narrower than by G₀W₀ in our tests."], "values": {"formation_energy_eV_per_atom": -0.311, "energy_above_hull_meV_per_atom": 298, "cohesive_energy_eV_per_atom": 4.66, "band_gap_eV": 3.16, "gap_is_direct": false, "least_direct_gap_eV": 3.17, "density_g_per_cm3": 1.77, "volume_Å3_per_atom": 10.09, "magnetic_order": "none", "covalent_groups_of_non_metals_per_formula_unit": {"C9H11N2O4": 1}, "dimensions_of_bonding": 0, "is_polar": true, "nearest_neighbours_Å": {"H–O": 1.0, "H–N": 1.03, "C–H": 1.08, "C–O": 1.21, "O–N": 1.23, "C–C": 1.38, "H–Br": 2.16}, "neighbours": {"C1, C4, C5 and C7": "1 H at 1.08 to 1.09 Å and 2 C at 1.38 to 1.40 Å (C–C–C 118 to 121°)", "C2": "2 O at 1.21 and 1.32 Å (126° apart) and 1 C at 1.51 Å", "C3": "2 C at 1.38 and 1.39 Å and 1 N at 1.45 Å", "C6": "3 C (2 at 1.40 and 1 at 1.50 Å)", "C8": "1 H at 1.09 Å, 1 N at 1.48 Å and 2 C at 1.51 and 1.53 Å", "C9": "2 H at 1.09 Å (108° apart) and 2 C at 1.50 and 1.53 Å (C–C–C 114°)", "H1": "1 O at 1.00 Å, facing 1 Br at 2.16 Å (O–H···Br 166°)", "H2, H4, H6, H8, H9, H10 and H11": "1 C at 1.08 to 1.09 Å", "H3, H5 and H7": "1 N at 1.03 to 1.04 Å, facing 1 Br at 2.28 to 2.37 Å (N–H···Br 151 to 168°)", "O1": "1 H at 1.00 Å and 1 C at 1.32 Å", "O2": "1 C at 1.21 Å", "O3 and O4": "1 N at 1.23 Å", "N1": "3 H (1 at 1.03 and 2 at 1.04 Å) and 1 C at 1.48 Å", "N2": "2 O at 1.23 Å (124° apart) and 1 C at 1.45 Å", "Br": "1 H at 2.16 Å"}, "lowest_mixture_of_other_formulas": [{"formula": "NH4HCO3", "space_group": "Pccn", "share_of_atoms": 0.37, "formation_energy_eV_per_atom": -0.965, "structure_is_from": "the Materials Project"}, {"formula": "C", "share_of_atoms": 0.296}, {"formula": "NH4Br", "space_group": "P-43m", "share_of_atoms": 0.222, "formation_energy_eV_per_atom": -0.6, "structure_is_from": "the Materials Project"}, {"formula": "H2O", "space_group": "R-3", "share_of_atoms": 0.111, "formation_energy_eV_per_atom": -1.067, "structure_is_from": "the Materials Project"}], "energy_above_that_mixture_meV_per_atom": 298}, "structure": {"cell": {"a": 5.546, "b": 7.246, "c": 13.579, "beta": 92.55}, "sites": [["C", "2a", 0.0068, 0, 0.3454], ["C", "2a", 0.0704, 0.7808, 0.1348], ["C", "2a", 0.0925, 0.8014, 0.5994], ["C", "2a", 0.1116, 0.3759, 0.361], ["C", "2a", 0.1461, 0.6141, 0.6043], ["C", "2a", 0.2127, 0.0712, 0.3031], ["C", "2a", 0.2643, 0.2591, 0.3125], ["C", "2a", 0.2901, 0.9051, 0.142], ["C", "2a", 0.3796, 0.9494, 0.2479], ["H", "2a", 0.0246, 0.0379, 0.8299], ["H", "2a", 0.0328, 0.3534, 0.659], ["H", "2a", 0.0726, 0.1357, 0.1022], ["H", "2a", 0.1497, 0.5217, 0.3686], ["H", "2a", 0.2194, 0.0392, 0.01], ["H", "2a", 0.3052, 0.5607, 0.5703], ["H", "2a", 0.3726, 0.1696, 0.0929], ["H", "2a", 0.4251, 0.3145, 0.2806], ["H", "2a", 0.409, 0.8181, 0.2862], ["H", "2a", 0.4356, 0.8339, 0.1056], ["H", "2a", 0.4451, 0.5164, 0.7567], ["O", "2a", 0.1146, 0.6235, 0.1811], ["O", "2a", 0.1176, 0.3217, 0.9092], ["O", "2a", 0.2549, 0.0893, 0.5756], ["O", "2a", 0.397, 0.8592, 0.494], ["N", "2a", 0.2337, 0.0744, 0.0839], ["N", "2a", 0.2594, 0.9254, 0.5528], ["Br", "2a", 0.2727, 0.8247, 0.8814]], "relaxed_in": "r²SCAN+rVV10", "before_relaxation": {"source": "a measured one from the Crystallography Open Database", "space_group": "P2_1", "cell": {"a": 5.538, "b": 7.416, "c": 14.246, "beta": 91.15}, "sites": [["C", "2a", 0.0006, 0, 0.3434], ["C", "2a", 0.0598, 0.7884, 0.1348], ["C", "2a", 0.0974, 0.7931, 0.603], ["C", "2a", 0.0984, 0.3665, 0.3539], ["C", "2a", 0.1471, 0.6116, 0.6068], ["C", "2a", 0.2007, 0.0682, 0.2975], ["C", "2a", 0.2497, 0.2513, 0.3048], ["C", "2a", 0.2848, 0.9065, 0.1416], ["C", "2a", 0.3705, 0.9496, 0.2428], ["H", "2a", 0.029, 0.0689, 0.8267], ["H", "2a", 0.0333, 0.3773, 0.6598], ["H", "2a", 0.0915, 0.1186, 0.1024], ["H", "2a", 0.1295, 0.4896, 0.3573], ["H", "2a", 0.2284, 0.0461, 0.025], ["H", "2a", 0.2795, 0.5649, 0.5758], ["H", "2a", 0.349, 0.154, 0.0971], ["H", "2a", 0.386, 0.298, 0.2765], ["H", "2a", 0.3926, 0.837, 0.2766], ["H", "2a", 0.4158, 0.8419, 0.1109], ["H", "2a", 0.4734, 0.5086, 0.7595], ["O", "2a", 0.0979, 0.6331, 0.1777], ["O", "2a", 0.1236, 0.3297, 0.9063], ["O", "2a", 0.2547, 0.0757, 0.5746], ["O", "2a", 0.3908, 0.85, 0.4941], ["N", "2a", 0.2332, 0.0732, 0.0859], ["N", "2a", 0.2621, 0.9168, 0.553], ["Br", "2a", 0.2765, 0.832, 0.8877]]}}, "measured": ["Measured at 298 K: a = 5.538 Å, b = 7.416 Å, c = 14.246 Å and β = 91.15° (Wang, Acta Crystallographica E, 2009; COD 2223588). The relaxed volume is 6.8% smaller. In the measured cell, the relaxed fractional coordinates put every atom but H within 0.15 Å of its measured place, and every H within 0.30 Å. A measured place of H is often rough, above all where it was found with X-rays, which hardly see H and put it too near the atom that it is bonded to."], "notes_on_the_results": {"notes": ["DFT reaches this structure both by itself and after a learned potential has taken the relaxation's first steps. No distortion of lower symmetry was looked for, except any that an order of spins or orbitals brings, so the crystal may be unstable against one.", "Its volume ends 7% smaller than in the measured structure from which it began. The calculation leaves out thermal and zero-point expansion.", "The strongest bonds, judged by their lengths, form separate C₉H₁₁O₄N₂ groups and single Br atoms, and the shortest contact between those is H–Br at 2.16 Å. Between atoms other than H it is O–O at 2.93 Å.", "No moments survive from a start with parallel spins.", "The band gap is indirect, from the zone-boundary point k = (0.5, 0, 0) to a point near k = (0.37, 0, 0.2). At their nearest, the two edges' k-points lie 0.17 Å⁻¹ apart. The least direct gap lies at a point near k = (0.41, 0, 0.07). Here k is in the reciprocal axes of the conventional cell."]}, "run_times": {"relaxation_and_ground_state": ["The learned potential PET-MAD, first guess at the structure, which DFT may not use (54 atoms): 42 s on 4 vCPUs (AMD EPYC).", "r²SCAN+rVV10 single point, 2 runs (54 atoms, 16 k-points, spin-polarised): 17 s each on 16 vCPUs (AMD EPYC).", "r²SCAN+rVV10 relaxation, 4 runs (54 atoms): from 13 s (12 k-points, 6 steps) to 33 s (16 k-points, 13 steps) on 16 vCPUs (AMD EPYC), summing to 82 s.", "r²SCAN+rVV10 single point with band energies, 3 runs (54 atoms, 16 k-points): from 14 s (bands at 20 k-points) to 27 s (bands at 57 k-points) on 16 vCPUs (AMD EPYC), summing to 62 s.", "Together these used 50 vCPU-minutes."]}}